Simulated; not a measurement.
{"formula": "C15H15NO6S", "space_group": "P-1", "property": "spin–orbit splittings at the band edges", "method": {"name": "r²SCAN with spin–orbit coupling", "program": "dft", "known_error": "In our tests on 11 semiconductors with no atom heavier than tellurium, r²SCAN's split-off energies were typically 5% under the measured ones (in Carrier and Wei, arXiv:cond-mat/0403409), while its gaps are usually too narrow, and its spin splittings have had only one test against measurement (Sakano et al., arXiv:1205.3005)."}, "notes": ["The bands, and so the gap, were made self-consistent with spin–orbit coupling, with no atom moved.", "The crystal has an inversion, which with time reversal keeps every level twofold, so no band's spins are split.", "Coordinates of k are in the reciprocal axes of the conventional cell.", "The remaining notes are on the crystal's structure and ground state.", "In a crystal of molecules, the gap in r²SCAN+rVV10 was typically 35 to 45% narrower than by G₀W₀ in our tests."], "values": {"r²SCAN_gap_without_the_coupling_eV": 2.66, "r²SCAN_gap_with_the_coupling_eV": 2.65, "valence_top_at": "near k = (0.13, 0.04, 0.04)", "conduction_bottom_at": "zone-boundary point k = (0, 0.5, 0.5)", "valence_spin_splitting_meV": 0, "valence_spin_splitting_coefficient_α_eV_Å": 0, "conduction_spin_splitting_meV": 0, "conduction_spin_splitting_coefficient_α_eV_Å": 0}, "structure": {"cell": {"a": 7.616, "b": 9.731, "c": 11.293, "alpha": 67.11, "beta": 74.31, "gamma": 74.65}, "sites": [["C", "2i", 0.0112, 0.0313, 0.1588], ["C", "2i", 0.0196, 0.7946, 0.5993], ["C", "2i", 0.0453, 0.1631, 0.2838], ["C", "2i", 0.1261, 0.6786, 0.3688], ["C", "2i", 0.1745, 0.822, 0.5078], ["C", "2i", 0.238, 0.4843, 0.9323], ["C", "2i", 0.2339, 0.7632, 0.3986], ["C", "2i", 0.2626, 0.5924, 0.9752], ["C", "2i", 0.33, 0.4826, 0.8084], ["C", "2i", 0.3787, 0.6968, 0.8971], ["C", "2i", 0.4019, 0.8142, 0.9434], ["C", "2i", 0.4009, 0.8013, 0.3374], ["C", "2i", 0.4486, 0.5843, 0.7281], ["C", "2i", 0.4545, 0.8861, 0.4017], ["C", "2i", 0.4724, 0.6899, 0.7736], ["H", "2i", -0.0062, 0.1324, 0.0728], ["H", "2i", -0.0172, 0.7372, 0.3664], ["H", "2i", 0.0664, 0.2711, 0.4108], ["H", "2i", 0.0735, 0.0483, 0.8301], ["H", "2i", 0.1241, 0.5663, 0.4439], ["H", "2i", 0.1577, 0.9799, 0.1508], ["H", "2i", 0.1504, 0.402, 0.9941], ["H", "2i", 0.1892, 0.5956, 0.0711], ["H", "2i", 0.188, 0.6641, 0.2744], ["H", "2i", 0.3083, 0.9486, 0.5657], ["H", "2i", 0.3108, 0.81, 0.0371], ["H", "2i", 0.372, 0.9276, 0.872], ["H", "2i", 0.4362, 0.2302, 0.2869], ["H", "2i", 0.455, 0.2021, 0.046], ["H", "2i", 0.518, 0.5815, 0.6313], ["O", "2i", 0.0518, 0.9288, 0.7243], ["O", "2i", 0.1504, 0.2734, 0.841], ["O", "2i", 0.1775, 0.2069, 0.2006], ["O", "2i", 0.2969, 0.4138, 0.6141], ["O", "2i", 0.4004, 0.0666, 0.6271], ["O", "2i", 0.4896, 0.2247, 0.7718], ["N", "2i", 0.3077, 0.8987, 0.5014], ["S", "2i", 0.2956, 0.3504, 0.7522]], "relaxed_in": "r²SCAN+rVV10", "starting_structure": "a measured one from the Crystallography Open Database"}, "ground_state": {"method": "r²SCAN+rVV10", "program": "dft", "energy_above_hull_meV_per_atom": 240, "magnetic_order": "none"}, "notes_on_the_results": {"notes": ["Without the coupling, neither edge is a threefold level that lies clear of the other bands, so no split-off energy is given."]}, "run_times": {"this_property": ["r²SCAN single point, 2 runs (76 atoms): 19 s (12 k-points) and 34 s (60 k-points) on 16 vCPUs (Intel Xeon).", "r²SCAN single point with band energies, 2 runs (76 atoms, 12 k-points): 31 s (bands at 94 k-points) and 35 s (bands at 30 k-points) on 16 vCPUs (Intel Xeon).", "r²SCAN+SOC single point with band energies (76 atoms, 12 k-points, with a search for the band edges over many further k-points): 42 s on 16 vCPUs (Intel Xeon).", "Together these used 43 vCPU-minutes."]}}